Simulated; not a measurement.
{"formula": "ScRhPd2", "space_group": "P4/mmm", "property": "electric field gradients and quadrupole couplings", "method": {"name": "r²SCAN", "program": "our DFT code", "known_error": "In our tests on 74 crystals, 83 quadrupole couplings of various elements lay typically 10% from the measured ones, and within 25% four times in five, though small ones can be far off."}, "notes": ["The gradients are for atoms at rest. Vzz is the tensor's principal value of largest size. A coupling is the size of eQVzz/h, for the isotope's tabulated quadrupole moment Q (Stone, IAEA, INDC(NDS)-0833, 2021).", "The gradient at Pd is what is left of large parts that cancel. In our repeats of gradients over 0.3 × 10²¹ V/m² that passed our other checks, our DFT code's and VASP's sizes differed by over a quarter at 3 of 36 sites of Pd and 12 of 55 of Pt."], "caution": "Some of these results are doubtful; see the notes after them.", "values": {"sites": {"Sc": {"Vzz_1e21_V_per_m2": 0.42, "asymmetry": 0.0, "Vzz_axis": "along c", "isotope": "45Sc", "quadrupole_coupling_size_MHz": 2.24, "highest_NQR_line_MHz": 0.48}, "Rh": {"Vzz_1e21_V_per_m2": -4.01, "asymmetry": 0.0}, "Pd": {"Vzz_1e21_V_per_m2": -6.36, "asymmetry": 0.48, "isotope": "105Pd", "quadrupole_coupling_size_MHz": 102, "highest_NQR_line_MHz": 29.2}}}, "structure": {"cell": {"a": 3.934, "c": 3.973}, "sites": [["Sc", "1a", 0, 0, 0], ["Rh", "1c", 0.5, 0.5, 0], ["Pd", "2e", 0, 0.5, 0.5]], "relaxed_in": "r²SCAN", "starting_structure": "a calculated one from the Alexandria database"}, "ground_state": {"method": "r²SCAN", "program": "our DFT code", "energy_above_hull_meV_per_atom": 66, "magnetic_order": "none"}, "notes_on_the_results": {"notes": ["At Rh and Pd, a coarser mesh of k-points may change the gradient by up to a quarter, or by 0.04 × 10²¹ V/m² where it is small."]}, "run_times": {"this_property": ["Our DFT code, r²SCAN single point with electric field gradients (4 atoms, 15,680 k-points): 19 s on 16 vCPUs (AMD EPYC).", "Our DFT code, r²SCAN single point with electric field gradients (4 atoms, 6,300 k-points): 27 s on 4 vCPUs (AMD EPYC).", "Together these used 6.9 vCPU-minutes."]}}